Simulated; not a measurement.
{"property": "migration barrier of a dopant or an impurity", "host": "Y2O3", "host_structure": "bixbyite", "guest": "N", "defect": "interstitial N", "charge": -3, "unpaired_electrons": 0, "choice_of_charge": "A rough first look in r²SCAN tried the charges +3, +1, −1 and −3. This one was taken as the lowest of those over part of the gap. It needn't be the stable one at a given Fermi level.", "definition": "The highest point of the lowest path that was found on which the guest can travel without end in at least one direction, counted from the defect's lowest form (a form is a relaxed local minimum), at a fixed charge and spin. As for diffusion in equilibrium, the path needn't pass through that form, though a guest that starts there has to get out of it first. The guest may take a host atom's site while that atom stays beside it (within 3.3 Å for the lowest form, unless the path has a lower one, and about 4.7 Å on the way, or 0.3 Å more in the larger cell). It leaves out the energy to form the defect, and any trapping at others.", "method": "Plane-wave PAW DFT in our DFT code, on the host's r²SCAN lattice, with the supercell fixed and all atoms free. Forms were relaxed from many starts and joined by climbing-image elastic bands, in r²SCAN at 420 eV, in 80 sites with one mean-value k-point. The search then went on from its low forms and hops in 320 sites with the Γ point. In all it took 168 relaxations and 106 bands in r²SCAN. r²SCAN's barrier is from single points on the deciding structures, at 520 eV with one mean-value k-point. HSE06's adds to each of those the change from r²SCAN to HSE06 in the 80-site cell, where both relaxed the forms and the bands. HSE06 had no search of its own. The barrier has no spin polarisation. Single points at 420 eV, with the searches' k-points, then tested the lowest form and the highest saddle against r²SCAN's triplet and, if that lay under 2.5 eV above, against a start with opposite spins. Warnings about magnetism can come from those. A charged cell has a uniform background, and no correction, which would nearly cancel in a barrier. There is no zero-point, thermal, spin–orbit or added dispersion term.", "known_errors": "Against measured barriers of interstitials, r²SCAN missed 13 in covalent semiconductors, mostly silicon, by 0.11 eV on average (at worst 0.75 too low); 5 of H, Li and He in TiO₂, SnO₂ and In₂O₃ by 0.42 eV on average (at worst 1.15 too low); and 10 loosely measured ones, most in nitrides, by 0.43 eV on average (at worst 1.15 too low). HSE06 did about as well. None was of a halogen or in HfO₂, ZrO₂ or Al₂O₃, and a measured barrier can include trapping or be along a harder direction. The search can miss a lower form or path. A second one, with other random starts and twice the effort, moved 3 of 97 barriers by over 0.1 eV. VASP, on the same structures, came within 0.02 eV of 18 r²SCAN barriers of closed-shell defects in hosts with a gap, on average, and 0.11 at worst.", "doubts": ["Some of these results are doubtful; see the notes after them."], "migration_barrier_eV": {"r2SCAN": 2.09, "HSE06": 2.13}, "r2SCAN_barrier_is_for_travel": "in all three dimensions", "directions": {"about": "These are r²SCAN's as relaxed, and those by extent count from form A. Directions and planes are in the conventional cell, and stand for their equivalents, which together may span more dimensions than one path does. All but the lowest had a lighter search, and so are upper bounds.", "r2SCAN_barriers_by_extent_of_travel_eV": {"in all three dimensions": 2.09}, "if_it_never_rests_on_a_host_site": {"r2SCAN_barrier_eV": 2.54, "from_a_form_whose_r2SCAN_energy_is_eV": 0.66, "which_is": "N between the sites. Nearest to the guest are 4 Y at 2.16 Å."}}, "path": {"about": "Structures and energies here are r²SCAN's as relaxed, before the final single points, and energies count from form A. A letter stands for all of a form's copies by symmetry, and a hop may be taken either way. Up to five of the lowest forms are listed, with those on the path. Other atoms than those named may lie well off their sites.", "forms": {"A": {"r2SCAN_energy_eV": 0.0, "is": "N on a site of O, with a displaced O atom 2.8 Å from it. Nearest to the guest are 4 Y at 2.14 to 2.25 Å."}, "B": {"r2SCAN_energy_eV": 0.1, "is": "N on a site of O, with a displaced O atom 2.7 Å from it. Nearest to the guest are 4 Y at 2.13 to 2.27 Å."}, "C": {"r2SCAN_energy_eV": 0.66, "is": "N between the sites. Nearest to the guest are 4 Y at 2.16 Å."}, "D": {"r2SCAN_energy_eV": 1.62, "is": "N on a site of O, with a displaced O atom 2.8 Å from it. Nearest to the guest are 4 Y at 2.13 to 2.36 Å."}, "E": {"r2SCAN_energy_eV": 1.73, "is": "N between the sites, with a displaced O atom 3.3 Å from it. Nearest to the guest are 4 Y at 2.14 to 2.36 Å."}, "F": {"r2SCAN_energy_eV": 1.75, "is": "N between the sites, with a displaced O atom 3.3 Å from it. Nearest to the guest are 4 Y at 2.13 to 2.32 Å."}}, "hops": [{"hop": 1, "between": ["A", "E"], "largest_moves": "N by 1.9 Å", "r2SCAN_energies_along_it_eV": [0.0, 0.34, 1.11, 1.69, 1.88, 1.73]}, {"hop": 2, "between": ["C", "E"], "largest_moves": "O by 2.1 Å and N by 0.4 Å", "r2SCAN_energies_along_it_eV": [0.66, 0.97, 1.66, 2.06, 1.86, 1.73]}, {"hop": 3, "between": ["C", "F"], "largest_moves": "O by 2.0 Å", "r2SCAN_energies_along_it_eV": [0.66, 1.06, 1.61, 1.88, 1.87, 1.75]}, {"hop": 4, "between": ["F", "B"], "largest_moves": "N by 2.0 Å", "r2SCAN_energies_along_it_eV": [1.75, 1.94, 2.09, 1.54, 0.44, 0.1], "is_the_highest": true}, {"hop": 5, "between": ["A", "B"], "largest_moves": "O by 2.4 Å and O by 2.4 Å", "r2SCAN_energies_along_it_eV": [0.0, 0.63, 1.09, 1.6, 1.97, 1.63, 1.09, 0.36, 0.1]}], "a_sequence_of_hops_that_repeats": [1, 2, 3, 4, 5], "at_the_highest_saddle": "Nearest to the guest are 2 Y at 2.07 to 2.15 Å and 1 Y at 2.56 Å."}, "r2SCAN_as_relaxed_by_sites_in_the_supercell_eV": {"80": 2.19, "320": 2.09, "80, for the larger cell's form and saddle": 2.19}, "structures": {"about": "The cells are the host's r²SCAN ones. The atoms are those within 4.5 Å of the guest, in Å from it, as r²SCAN relaxed them. The saddle needn't lie beside the lowest form.", "space_group": "Ia-3 (206)", "conventional_cell_ang": [[10.609, 0.0, 0.0], [0.0, 10.609, 0.0], [0.0, 0.0, 10.609]], "supercell_ang": [[-10.609, 10.609, 10.609], [10.609, -10.609, 10.609], [10.609, 10.609, -10.609]], "lowest_form": ["N 0.00 0.00 0.00", "Y -0.79 -1.42 -1.40", "Y -0.97 1.36 1.44", "Y 1.50 -1.08 1.22", "Y 1.32 1.38 -1.20", "O 0.08 2.75 0.05", "O 0.53 -2.82 0.11", "O 0.19 -0.24 2.93", "O 2.94 -0.23 -0.33", "O 0.46 -0.13 -2.94", "O -2.52 2.22 0.02", "O -2.44 -0.28 -2.49", "O -2.40 -2.62 -0.36", "O -2.75 -0.15 2.43", "O 0.61 2.67 2.65", "O 0.11 2.77 -2.65", "O 2.78 2.65 0.13", "O 3.07 0.19 2.56", "Y -1.12 1.23 -3.73", "O 0.08 -3.08 -2.81", "Y -1.35 3.77 -1.26", "Y -3.80 1.23 -1.42", "Y -3.73 -1.73 1.24", "Y -1.11 -4.08 0.90", "Y -1.45 -1.36 3.87", "Y 1.55 1.22 3.94", "Y 4.20 1.22 0.92", "O 2.61 -2.72 2.44", "Y 1.39 4.13 1.12"], "highest_saddle": ["N 0.00 0.00 0.00", "Y -1.58 -0.24 -1.32", "Y 1.32 -0.33 1.67", "Y 1.27 1.97 -1.04", "O 2.60 0.87 0.28", "O -0.22 1.26 -2.54", "O 2.27 -1.82 0.27", "O -2.77 1.11 0.26", "O -0.49 1.10 2.78", "Y -1.44 2.49 1.38", "Y 0.97 -2.84 -1.14", "O -0.45 -1.71 -2.69", "Y -1.55 -2.59 1.48", "O -2.87 -1.82 -0.15", "O -0.08 -1.83 2.98", "O -0.14 3.49 -0.16", "Y 1.12 -0.33 -3.57", "Y 3.66 -0.52 -1.03", "O 2.69 0.97 -2.62", "O 2.43 -1.88 -2.47", "O -0.43 -4.11 0.29", "O 2.50 1.21 3.10", "O -3.13 0.87 -2.69", "O -3.01 -1.35 2.75", "Y -4.18 -0.31 1.09", "Y -1.44 -0.33 4.10", "O 2.95 -1.77 2.86"]}, "notes_on_the_results": {"doubts": ["In r²SCAN a form with the displaced host atom further from the guest, or the host further rearranged, lies up to 0.3 eV below the lowest compact form. It isn't the zero here, so the barrier may be too low by that much, or the defect may break up before it travels."]}, "warnings_in_any_run_including_those_set_aside": {"cutoff_below_recommended": "The cutoff of 420 eV is below the recommended 500 eV.", "changed_orbitals": "An atom's p, d or f electrons moved to other orbitals or atoms between two SCF runs.", "neb_end_point": "The last end point is at least 1.707 eV higher than another geometry on the same side of the energy maximum, so the barrier from this end point is underestimated."}, "run_times": ["a first look at one charge, with several r²SCAN relaxations side by side, in our DFT code (81 atoms): 394 s on 16 vCPUs (AMD EPYC).", "a stretch of the search, which is many r²SCAN relaxations and elastic bands, in our DFT code, 3 runs (81 to 321 atoms): 4,854 to 6,541 s each on 16 vCPUs (AMD EPYC).", "r²SCAN single point, in our DFT code, 2 runs (81 atoms): 29 s each on 16 vCPUs (AMD EPYC).", "r²SCAN single point, at the higher cutoff and on the finer mesh, in our DFT code, 5 runs (321 atoms): 167 to 196 s each on 16 vCPUs (AMD EPYC, Intel Xeon).", "relaxations in r²SCAN and then in HSE06, in our DFT code, 2 runs (81 atoms): 74 to 75 s each on 16 vCPUs (AMD EPYC).", "elastic bands in r²SCAN and then in HSE06, with their ends' relaxations, in our DFT code, 3 runs (81 atoms): 330 to 422 s each on 16 vCPUs (AMD EPYC, Intel Xeon).", "HSE06 single point, in our DFT code (81 atoms): 54 s on 16 vCPUs (AMD EPYC).", "r²SCAN single points that test a closed shell against spin-polarised states, in our DFT code, 3 runs (81 to 321 atoms): 47 to 425 s each on 16 vCPUs (AMD EPYC)."]}